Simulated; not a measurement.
{"film": "amorphous In–Ga–Zn oxide (In:Ga:Zn = 4:2:3)", "defect": "one H in an oxygen vacancy", "method": "Plane-wave PAW DFT in VASP 6.6.1, with the potentials In_d, Ga_d_GW, Zn, O and H, at 450 eV, in a periodic amorphous cell of about 72 metal atoms, made self-consistent at the one k-point (¼, ¼, ¼). Each run begins with a rough one in PBEsol, which in a charged cell gives a BRMIX warning, as it starts from neutral atoms. Every run is a single point at a structure that r²SCAN relaxed in our DFT code, in a cell that a learned potential had quenched. A defect's structure is a minimum from a search about one site. It needn't be the lowest there, nor its charge the stable one. The cell has one defect for about 100 O, and a uniform background cancels any charge. Its O are matched to the perfect film's by the least movement, which also names any vacant site, and a distance from the defect is from the nearest of that site and its H. r²SCAN and LAK are meta-GGAs, and HSE06 is a screened hybrid. A shift is a core electron's binding energy, as XPS sees it, less its element's mean in the perfect cell. An initial-state shift has no hole, and is that of the depth of r²SCAN's 1s level, for the metals too. A shift with the hole comes from the cost in total energy of taking an electron from one atom's O 1s, In 3d, Ga 2p or Zn 2p shell and out of the cell, while the valence electrons relax, without spin, and the atoms and the other core electrons are held. That cost less the 1s level's depth is set against its mean over eight O, or two atoms of that metal, drawn at random from the perfect cell, and the difference is added to the initial-state shift. A defect's cell is aligned with the perfect one on the levels of the half of the atoms that lie furthest from the defect. The atoms described are any hydroxyl's O, the nearest metal to any H on metal and, where electrons are trapped, the nearby metal or pair of metals whose spheres gain most s electrons in r²SCAN. Beside an H, those must also match the metals that hold the electrons in our DFT code. If that leaves no O or no metal, the most changed one is added, which is that within 4 Å whose 1s level the defect moves most, up or down. In, Ga and Zn count as bonded to O within 2.65, 2.35 and 2.5 Å, and to H within 2.45, 2.2 and 2.25, and H to O within 1.3. Sites with no such form, which can be most of them, give no value. Two sites that lead to one form count once, and a quantity is over those that have it in all its methods.", "film's_making": "The film is modelled by 6 cubic, periodic and stoichiometric cells of 168 atoms, with no surface and no hydrogen of their own. A learned potential cooled each from a melt, at 10 K/ps from 1,900 to 700 K, at no pressure. 2 more of this film's cells were dropped for beginning to crystallise. r²SCAN relaxed the cells to zero pressure, though a cube keeps a shear stress of about 1 GPa, and aged them: it put a vacancy (neutral, and +2) or a proton at each O, or a hydride beside each metal atom, relaxed, undid that and relaxed again, and kept any form that was over 0.04 eV lower with no O–O or metal–metal bond. A wider search can still find lower ones. A sputtered or ALD film isn't made so, and its structure may differ.", "known_errors": "An initial-state shift can have the wrong sign beside a defect: in our first 450 or so defects, r²SCAN's hole added 0.4 to 1.0 eV at a hydroxyl, and took 0.3 to 1.0 eV from a metal with trapped electrons, 0.2 ± 0.1 from a hydride's metal and 0.1 ± 0.2 from an O beside a vacancy. Beside a charged defect that was alone, with no free carriers, the shifts would be roughly 0.2 eV higher for each positive charge and lower for each negative one, which can be 100% of them, and that isn't added. The few drawn atoms leave the zero of the shifts with a hole unsure by about 0.04 eV, or 8% of a shift of 0.5 eV. In five defects' cells, a cutoff of 600 eV or four k-points moved r²SCAN's shifts by at most 0.01 eV, or 2% of their mean size. Between gases, such shifts were within about 5% of those of PySCF with all electrons, though each metal had only two or three gases. No larger cell was tried, and no second code has repeated a film.", "lab_check": "Against hydroxyls' measured O 1s shifts in eight crystalline hydroxides and oxyhydroxides, r²SCAN's were 14% (0.16 eV) off on average, mostly too small, which passes our bar of 25%. LAK's and HSE06's were 12% off. In amorphous InGaZnO₄, ZnGa₂O₄ and ZnAl₂O₄, seven separations of O 1s from a metal's line, less the same in that metal's own oxide, were 92% (0.23 eV) off in r²SCAN, which misses that bar, though the sources themselves scatter by 0.1 to 0.3 eV. The shifts of metal–metal bonds in GaSe and InSe had the right sign and were 33% too small, but are too few for a test. No shift at a vacancy or a hydride was checked.", "summary_of": "XPS shifts", "density_g/cm³": 6.04, "cells": 6, "the Ga 2p shift of a metal with a share of the trapped electrons at charge −1 (with two electrons trapped on metals), with the hole, in eV": {"values": 5, "how_many_of_those_are_of_a_form_that": {"is shallow in r²SCAN, and may ionise in a larger cell": 4, "leaves a lasting rearrangement of the film": 2, "lies over another that a wider search found at its site": 4, "is of a sort that in HSE06 is almost never as stable as charge +1, except in Ga-rich films with no In": 5}, "mean": {"r²SCAN": -0.5, "LAK": -0.52, "HSE06": -0.55}, "standard_deviation": {"r²SCAN": 0.16, "LAK": 0.18, "HSE06": 0.18}, "least": {"r²SCAN": -0.62, "LAK": -0.68, "HSE06": -0.65}, "most": {"r²SCAN": -0.21, "LAK": -0.21, "HSE06": -0.24}}, "the Ga 2p shift of the nearest metal to an H on metal at charge +1, with the hole, in eV": {"values": 7, "how_many_of_those_are_of_a_form_that": {"leaves a lasting rearrangement of the film": 1}, "mean": {"r²SCAN": 0.3, "LAK": 0.31, "HSE06": 0.3}, "standard_deviation": {"r²SCAN": 0.13, "LAK": 0.13, "HSE06": 0.14}, "least": {"r²SCAN": 0.17, "LAK": 0.18, "HSE06": 0.18}, "most": {"r²SCAN": 0.54, "LAK": 0.55, "HSE06": 0.56}}, "the Ga 2p shift of the nearest metal to an H on metal at charge −1 (with two electrons trapped on metals), with the hole, in eV": {"values": 8, "how_many_of_those_are_of_a_form_that": {"is of a sort that in HSE06 is almost never as stable as charge +1, except in Ga-rich films with no In": 8, "lies over another that a wider search found at its site": 5, "is shallow in r²SCAN, and may ionise in a larger cell": 4, "leaves a lasting rearrangement of the film": 1}, "mean": {"r²SCAN": 0.05, "LAK": 0.07, "HSE06": 0.04}, "standard_deviation": {"r²SCAN": 0.27, "LAK": 0.26, "HSE06": 0.27}, "least": {"r²SCAN": -0.55, "LAK": -0.51, "HSE06": -0.57}, "most": {"r²SCAN": 0.26, "LAK": 0.27, "HSE06": 0.22}}, "the In 3d shift of a metal with a share of the trapped electrons at charge −1 (with two electrons trapped on metals), with the hole, in eV": {"values": 27, "how_many_of_those_are_of_a_form_that": {"is of a sort that in HSE06 is almost never as stable as charge +1, except in Ga-rich films with no In": 27, "lies over another that a wider search found at its site": 14, "is shallow in r²SCAN, and may ionise in a larger cell": 17, "leaves a lasting rearrangement of the film": 1}, "mean": {"r²SCAN": -0.42, "LAK": -0.44, "HSE06": -0.45}, "standard_deviation": {"HSE06": 0.31}, "least": {"r²SCAN": -0.99, "LAK": -1.05, "HSE06": -1.13}, "most": {"r²SCAN": 0.17, "LAK": 0.19, "HSE06": 0.19}, "mean_by_the_atom's_neighbours,_or_for_a_hydroxyl's_H_by_its_O's": {"3 O (9 values)": {"r²SCAN": -0.43, "LAK": -0.44, "HSE06": -0.46}, "3 O and 1 H (3 values)": {"r²SCAN": -0.14, "LAK": -0.16, "HSE06": -0.14}, "4 O (10 values)": {"r²SCAN": -0.42, "LAK": -0.44, "HSE06": -0.46}, "5 O (5 values)": {"r²SCAN": -0.56, "LAK": -0.59, "HSE06": -0.61}}}, "the In 3d shift of the nearest metal to an H on metal at charge +1, with the hole, in eV": {"values": 7, "mean": {"r²SCAN": 0.16, "LAK": 0.15, "HSE06": 0.17}, "standard_deviation": {"r²SCAN": 0.33, "LAK": 0.35, "HSE06": 0.36}, "least": {"r²SCAN": -0.27, "HSE06": -0.3}, "most": {"r²SCAN": 0.68, "LAK": 0.7, "HSE06": 0.71}, "mean_by_the_atom's_neighbours,_or_for_a_hydroxyl's_H_by_its_O's": {"4 O and 1 H (4 values)": {"LAK": 0.27, "HSE06": 0.32}, "5 O and 1 H (3 values)": {"r²SCAN": -0.02, "LAK": -0.02, "HSE06": -0.02}}}, "the In 3d shift of the nearest metal to an H on metal at charge −1 (with two electrons trapped on metals), with the hole, in eV": {"values": 6, "how_many_of_those_are_of_a_form_that": {"is shallow in r²SCAN, and may ionise in a larger cell": 5, "leaves a lasting rearrangement of the film": 1, "lies over another that a wider search found at its site": 3, "is of a sort that in HSE06 is almost never as stable as charge +1, except in Ga-rich films with no In": 6}, "mean": {"r²SCAN": 0.13, "LAK": 0.13, "HSE06": 0.13}, "standard_deviation": {"HSE06": 0.3}, "least": {"HSE06": -0.32}, "most": {"r²SCAN": 0.53, "LAK": 0.51, "HSE06": 0.56}}, "the O 1s shift of the most changed O within 4 Å at charge +1, with the hole, in eV": {"values": 18, "how_many_of_those_are_of_a_form_that": {"leaves a lasting rearrangement of the film": 2}, "mean": {"r²SCAN": 0.19, "LAK": 0.19, "HSE06": 0.2}, "standard_deviation": {"r²SCAN": 0.36, "LAK": 0.35, "HSE06": 0.36}, "least": {"r²SCAN": -0.36, "LAK": -0.35, "HSE06": -0.35}, "most": {"r²SCAN": 0.74, "LAK": 0.75, "HSE06": 0.75}}, "the O 1s shift of the most changed O within 4 Å at charge −1 (with two electrons trapped on metals), with the hole, in eV": {"values": 23, "how_many_of_those_are_of_a_form_that": {"is of a sort that in HSE06 is almost never as stable as charge +1, except in Ga-rich films with no In": 23, "lies over another that a wider search found at its site": 14, "is shallow in r²SCAN, and may ionise in a larger cell": 16, "leaves a lasting rearrangement of the film": 2}, "mean": {"r²SCAN": -0.48, "LAK": -0.5, "HSE06": -0.51}, "standard_deviation": {"r²SCAN": 0.52, "LAK": 0.54, "HSE06": 0.55}, "least": {"r²SCAN": -1.69, "LAK": -1.75, "HSE06": -1.75}, "most": {"r²SCAN": 0.6, "LAK": 0.6, "HSE06": 0.59}, "mean_by_the_atom's_neighbours,_or_for_a_hydroxyl's_H_by_its_O's": {"In2GaZn (3 values)": {"r²SCAN": -0.2, "LAK": -0.21, "HSE06": -0.21}, "In3 (5 values)": {"r²SCAN": -0.94, "LAK": -0.96, "HSE06": -0.96}, "InGaZn (3 values)": {"r²SCAN": -0.48, "LAK": -0.5, "HSE06": -0.52}}}, "the Zn 2p shift of a metal with a share of the trapped electrons at charge −1 (with two electrons trapped on metals), with the hole, in eV": {"values": 5, "how_many_of_those_are_of_a_form_that": {"is of a sort that in HSE06 is almost never as stable as charge +1, except in Ga-rich films with no In": 5, "is shallow in r²SCAN, and may ionise in a larger cell": 4, "lies over another that a wider search found at its site": 4}, "mean": {"r²SCAN": -0.07, "LAK": -0.13, "HSE06": -0.13}, "standard_deviation": {"r²SCAN": 0.22, "LAK": 0.22, "HSE06": 0.24}, "least": {"r²SCAN": -0.31, "LAK": -0.39, "HSE06": -0.43}, "most": {"r²SCAN": 0.18, "LAK": 0.12, "HSE06": 0.13}}, "the Zn 2p shift of the nearest metal to an H on metal at charge +1, with the hole, in eV": {"values": 4, "how_many_of_those_are_of_a_form_that": {"leaves a lasting rearrangement of the film": 1}, "mean": {"r²SCAN": 0.39, "LAK": 0.39, "HSE06": 0.39}, "standard_deviation": {"r²SCAN": 0.1, "LAK": 0.1, "HSE06": 0.07}, "least": {"HSE06": 0.33}, "most": {"r²SCAN": 0.48, "LAK": 0.51, "HSE06": 0.46}}, "the Zn 2p shift of the nearest metal to an H on metal at charge −1 (with two electrons trapped on metals), with the hole, in eV": {"values": 8, "how_many_of_those_are_of_a_form_that": {"is shallow in r²SCAN, and may ionise in a larger cell": 6, "lies over another that a wider search found at its site": 5, "is of a sort that in HSE06 is almost never as stable as charge +1, except in Ga-rich films with no In": 8}, "mean": {"r²SCAN": -0.09, "LAK": -0.11, "HSE06": -0.13}, "standard_deviation": {"r²SCAN": 0.18, "LAK": 0.19, "HSE06": 0.21}, "least": {"r²SCAN": -0.34, "LAK": -0.33, "HSE06": -0.39}, "most": {"r²SCAN": 0.17, "LAK": 0.18, "HSE06": 0.2}}, "the change from the perfect film in the mean initial-state shift of the O within 4 Å of the defect at charge +1, in eV": {"values": 18, "how_many_of_those_are_of_a_form_that": {"leaves a lasting rearrangement of the film": 2}, "mean": {"r²SCAN": 0.13}, "standard_deviation": {"r²SCAN": 0.08}, "least": {"r²SCAN": -0.11}, "most": {"r²SCAN": 0.22}}, "the change from the perfect film in the mean initial-state shift of the O within 4 Å of the defect at charge −1 (with two electrons trapped on metals), in eV": {"values": 23, "how_many_of_those_are_of_a_form_that": {"is of a sort that in HSE06 is almost never as stable as charge +1, except in Ga-rich films with no In": 23, "lies over another that a wider search found at its site": 14, "is shallow in r²SCAN, and may ionise in a larger cell": 16, "leaves a lasting rearrangement of the film": 2}, "mean": {"r²SCAN": -0.05}, "standard_deviation": {"r²SCAN": 0.08}, "least": {"r²SCAN": -0.15}, "most": {"r²SCAN": 0.13}}, "the change from the perfect film in the number of the cell's O with an initial-state shift of over +0.8 eV at charge +1": {"values": 18, "how_many_of_those_are_of_a_form_that": {"leaves a lasting rearrangement of the film": 2}, "mean": {"r²SCAN": -0.06}, "standard_deviation": {"r²SCAN": 1.06}, "least": {"r²SCAN": -2.0}, "most": {"r²SCAN": 2.0}}, "the change from the perfect film in the number of the cell's O with an initial-state shift of over +0.8 eV at charge −1 (with two electrons trapped on metals)": {"values": 23, "how_many_of_those_are_of_a_form_that": {"is of a sort that in HSE06 is almost never as stable as charge +1, except in Ga-rich films with no In": 23, "lies over another that a wider search found at its site": 14, "is shallow in r²SCAN, and may ionise in a larger cell": 16, "leaves a lasting rearrangement of the film": 2}, "mean": {"r²SCAN": -0.83}, "standard_deviation": {"r²SCAN": 1.11}, "least": {"r²SCAN": -4.0}, "most": {"r²SCAN": 1.0}}}